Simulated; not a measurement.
{"formula": "V2MoO8", "space_group": "Cmm2", "property": "Raman spectrum", "method": {"name": "harmonic modes at Γ, from force constants by displacements in r²SCAN+rVV10, and Born charges and Raman tensors by perturbation theory in r²SCAN, with Placzek's formula for a powder's areas at 532 nm and 300 K, off resonance", "program": "The DFT code, with our own scripts for the modes, their symmetries and their areas", "known_error": "In our tests on 40 insulators, half of 110 measured Raman lines were met within 1.4%, and nine in ten within 7%; none of those crystals had an imaginary mode at Γ."}, "notes": ["Strongest means of largest area. Widths aren't calculated, and a narrow line may stand taller.", "A mode whose frequency is imaginary or zero has no Raman strength.", "Only a few kinds of bond are examined in naming a mode's motion, so it may also stretch others.", "A negative frequency is an imaginary one.", "Wavevectors q are in the reciprocal axes of the conventional cell.", "The remaining notes are on the crystal's structure and ground state.", "A real form can lie above another if it is made at high pressure or temperature. DFT can also misrank two forms, as r²SCAN puts rutile above anatase, and hcp Co above bcc.", "The gap in r²SCAN+rVV10 is typically 20 to 30% too narrow, by our tests."], "caution": "Some of these results are doubtful; see the notes after them.", "structure": {"cell": {"a": 3.641, "b": 19.144, "c": 4.062}, "sites": [["V", "4e", 0, 0.1878, 0], ["Mo", "2a", 0, 0, 0.0238], ["O", "2a", 0, 0, 0.6062], ["O", "2b", 0, 0.5, 0.1215], ["O", "4e", 0, 0.0978, 0.0993], ["O", "4e", 0, 0.1869, 0.6101], ["O", "4e", 0, 0.291, 0.0839]], "relaxed_in": "r²SCAN+rVV10", "starting_structure": "a calculated one from the Materials Project"}, "values": {"lines_allowed_by_symmetry": 30, "strongest_line_cm-1": null, "strongest_line_percent_of_area": null, "strongest_line_efficiency_1e-9_per_cm_per_sr": null, "total_efficiency_1e-9_per_cm_per_sr": null, "lines": [{"frequency_cm-1": -139, "symmetry": "B1", "area_percent_of_strongest": null, "kinetic_energy_and_motion": "Mo 57%, O 39%"}, {"frequency_cm-1": 91, "symmetry": "A1", "area_percent_of_strongest": null, "kinetic_energy_and_motion": "Mo 39%, O 36%, V 24%"}, {"frequency_cm-1": 114, "symmetry": "B1", "area_percent_of_strongest": null, "kinetic_energy_and_motion": "O 65%, V 29%"}, {"frequency_cm-1": 130, "symmetry": "B2", "area_percent_of_strongest": null, "kinetic_energy_and_motion": "O 65%, V 22%"}, {"frequency_cm-1": 138, "symmetry": "B2", "area_percent_of_strongest": null, "kinetic_energy_and_motion": "O 55%, V 35%"}, {"frequency_cm-1": 149, "symmetry": "A2", "area_percent_of_strongest": null, "kinetic_energy_and_motion": "V 82%, O 18%"}, {"frequency_cm-1": 212, "symmetry": "A1", "area_percent_of_strongest": null, "kinetic_energy_and_motion": "O 83%, V 16%"}, {"frequency_cm-1": 213, "symmetry": "B2", "area_percent_of_strongest": null, "kinetic_energy_and_motion": "O 71%, V 24%"}, {"frequency_cm-1": 268, "symmetry": "B1", "area_percent_of_strongest": null, "kinetic_energy_and_motion": "O 83%"}, {"frequency_cm-1": 269, "symmetry": "B1", "area_percent_of_strongest": null, "kinetic_energy_and_motion": "O 76%, V 20%"}, {"frequency_cm-1": 272, "symmetry": "A2", "area_percent_of_strongest": null, "kinetic_energy_and_motion": "O 90%"}, {"frequency_cm-1": 277, "symmetry": "B2", "area_percent_of_strongest": null, "kinetic_energy_and_motion": "O 87%"}, {"frequency_cm-1": 298, "symmetry": "A2", "area_percent_of_strongest": null, "kinetic_energy_and_motion": "O 93%"}, {"frequency_cm-1": 325, "symmetry": "A1", "area_percent_of_strongest": null, "kinetic_energy_and_motion": "O 94%"}, {"frequency_cm-1": 331, "symmetry": "B2", "area_percent_of_strongest": null, "kinetic_energy_and_motion": "O 96%"}, {"frequency_cm-1": 345, "symmetry": "B2", "area_percent_of_strongest": null, "kinetic_energy_and_motion": "O 88%"}, {"frequency_cm-1": 374, "symmetry": "A1", "area_percent_of_strongest": null, "kinetic_energy_and_motion": "O 83%"}, {"frequency_cm-1": 385, "symmetry": "B2", "area_percent_of_strongest": null, "kinetic_energy_and_motion": "O 84%"}, {"frequency_cm-1": 417, "symmetry": "B1", "area_percent_of_strongest": null, "kinetic_energy_and_motion": "O 97%; stretches V–O"}, {"frequency_cm-1": 419, "symmetry": "A1", "area_percent_of_strongest": null, "kinetic_energy_and_motion": "O 63%, V 34%"}, {"frequency_cm-1": 429, "symmetry": "A1", "area_percent_of_strongest": null, "kinetic_energy_and_motion": "O 52%, V 47%"}, {"frequency_cm-1": 495, "symmetry": "A1", "area_percent_of_strongest": null, "kinetic_energy_and_motion": "O 91%"}, {"frequency_cm-1": 531, "symmetry": "B2", "area_percent_of_strongest": null, "kinetic_energy_and_motion": "O 41%, V 38%, Mo 21%"}, {"frequency_cm-1": 569, "symmetry": "B1", "area_percent_of_strongest": null, "kinetic_energy_and_motion": "O 100%"}, {"frequency_cm-1": 655, "symmetry": "A2", "area_percent_of_strongest": null, "kinetic_energy_and_motion": "O 100%; stretches V–O"}, {"frequency_cm-1": 713, "symmetry": "B2", "area_percent_of_strongest": null, "kinetic_energy_and_motion": "O 95%; stretches V–O"}, {"frequency_cm-1": 910, "symmetry": "A1", "area_percent_of_strongest": null, "kinetic_energy_and_motion": "O 88%"}, {"frequency_cm-1": 960, "symmetry": "A1", "area_percent_of_strongest": null, "kinetic_energy_and_motion": "O 89%; stretches V–O"}, {"frequency_cm-1": 978, "symmetry": "B2", "area_percent_of_strongest": null, "kinetic_energy_and_motion": "O 79%, V 21%; stretches V–O"}, {"frequency_cm-1": 991, "symmetry": "A1", "area_percent_of_strongest": null, "kinetic_energy_and_motion": "O 80%, V 20%; stretches V–O"}], "optical_modes_by_where_symmetry_allows_them": {"Raman": "4A2", "Raman and infrared": "10A1 + 6B1 + 10B2"}, "mean_electronic_permittivity": 5.85}, "ground_state": {"method": "r²SCAN+rVV10", "program": "dft", "energy_above_hull_meV_per_atom": 44, "magnetic_order": "none"}, "notes_on_the_results": {"notes": ["By the unsettled areas, the line of largest area above 50 cm⁻¹, at 149 cm⁻¹ and of symmetry A2, has an efficiency of 3940 × 10⁻⁹ per cm and steradian, and 38% of the area of all the transverse lines above 50 cm⁻¹. Together, they have 10374 × 10⁻⁹ per cm and steradian.", "No strongest line or area counts as a value, since the structure is unstable as calculated.", "In the vibration at 149 cm⁻¹, with the largest move of an atom taken as 0.1 Å, the first-order changes of length include −0.07 to +0.07 Å for V–O (1.58 to 1.90 Å long, and changing most at 1.90) and −0.12 to +0.12 Å for V–V (3.00 Å long).", "With a least direct gap of only 1.65 eV in r²SCAN+rVV10, the Raman strengths are rough, and in our test a gap of 1.2 eV gave ZnO the wrong strongest line. They grow fast as a gap narrows, so any error in the gap shows in them, and a laser of 2.33 eV that is near the real gap, or above it, gives other strengths, by resonance.", "An imaginary frequency means that in r²SCAN+rVV10 the crystal would distort along that vibration. Moving the atoms along the vibration at 139i cm⁻¹ would lower the space group to Cm.", "Polar modes are given at their transverse frequencies, with only the Raman area that is scattered within about 15 cm⁻¹ of those. Their longitudinal and oblique waves scatter at other frequencies, up to 1070 cm⁻¹, and are left out of the lines, the total and the shares.", "Its harmonic spectrum, by frozen waves, has a mode of 144i cm⁻¹ at q = (0, 0, 1/2), so the crystal may distort at 0 K, and all of this is for the undistorted structure.", "The remaining notes are on the crystal's structure and ground state.", "Another structure of this formula, one from the Materials Project in space group Cm, lies 17 meV per atom below the crystal."]}, "run_times": {"this_property": ["r²SCAN+rVV10 finite-difference Γ-point phonons with their ground state (11 atoms, 100 k-points): 39 s on 16 vCPUs (AMD EPYC).", "r²SCAN DFPT permittivity and Born charges with their ground state (11 atoms, 100 k-points, further k-points of its own for the field's response): 1.9 min on 4 vCPUs (Intel Xeon).", "r²SCAN DFPT Raman tensors and χ⁽²⁾ with their ground state (11 atoms, 100 k-points, further k-points of its own for the field's response): 50 s on 16 vCPUs (AMD EPYC).", "Together these used 31 vCPU-minutes."]}}